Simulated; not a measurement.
{"formula": "CaNb2F12", "space_group": "C2", "property": "Seebeck coefficient against doping and temperature", "of": {"carriers": "electrons"}, "method": {"name": "Boltzmann equation at a constant relaxation time, on HSE06's bands with spin–orbit coupling, as our own script fitted them to its levels and r²SCAN's", "program": "The DFT code and BoltzTraP2 26.3.1", "known_error": "In our only tests with gaps over 1 eV in r²SCAN, on three oxides and TiCoSb, whose gaps reach 2.2 eV, it fell short of all 14 measured coefficients, typically by a third. Our checks add no k-points between the lines that a note describes, so a value can occasionally be off by several times what they show, above all where many bands cross near an edge, as in a supercell."}, "notes": ["Each mass is that of one parabolic band with as many electrons and the same conductivity or Seebeck coefficient.", "The values without an axis are for grains of all orientations side by side. In so low a symmetry the axes are the conductivity's principal ones, which are found anew at each doping and temperature.", "While one sign of carrier conducts, the coefficient depends on how the relaxation time changes with energy, and not on its length. The second set of values has scattering in proportion to the density of states, which in doped crystals missed measurements by more, nearly always falling short, and sometimes had the wrong sign.", "Doping only moves the Fermi level in the static crystal's bands, which is crude at 10²¹ per cm³. Phonon drag and polarons are left out, and whether the crystal can be so doped or so heated isn't calculated.", "The remaining notes are on the crystal's structure and ground state.", "The gap of a halide in r²SCAN+rVV10 is typically 25 to 35% too narrow, by our tests."], "caution": "Some of these results are doubtful; see the notes after them.", "structure": {"cell": {"a": 5.071, "b": 8.723, "c": 9.766, "beta": 100.72}, "sites": [["Ca", "2a", 0, 0, 0], ["Nb", "4c", 0.0998, 0.6659, 0.2802], ["F", "4c", 0.0938, 0.8156, 0.8551], ["F", "4c", 0.1008, 0.5186, 0.8548], ["F", "4c", 0.153, 0.1639, 0.8545], ["F", "4c", 0.1852, 0.6653, 0.6256], ["F", "4c", 0.2081, 0.0067, 0.6257], ["F", "4c", 0.2106, 0.3259, 0.6254]], "relaxed_in": "r²SCAN+rVV10", "starting_structure": "a guess, made by putting other elements into another crystal's structure, and relaxing or resizing it with learned potentials"}, "values": {"net_doping_per_cm3": [1e+18, 1e+19, 1e+20, 1e+21], "seebeck_coefficient_microvolt_per_K": {"300 K": [-792, -594, -395, -194], "600 K": [-853, -654, -456, -258], "900 K": [-888, -690, -491, -293]}, "seebeck_coefficient_with_scattering_by_density_of_states_microvolt_per_K": {"300 K": [-780, -581, -383, -183], "600 K": [-840, -641, -443, -244], "900 K": [-877, -679, -480, -282]}, "seebeck_coefficient_by_axis_microvolt_per_K": {"best conducting": {"300 K": [-781, -582, -384, -180], "600 K": [-824, -626, -427, -227], "900 K": [-861, -662, -464, -265]}, "second": {"300 K": [-793, -594, -396, -195], "600 K": [-863, -664, -466, -268], "900 K": [-921, -722, -524, -325]}, "third": {"300 K": [-830, -632, -434, -239], "600 K": [-901, -703, -504, -307], "900 K": [-897, -698, -500, -301]}}, "conductivity_over_relaxation_time_1e18_per_ohm_m_s": {"300 K": [0.001, 0.01, 0.099, 0.89], "600 K": [0.0005, 0.005, 0.049, 0.46], "900 K": [0.00032, 0.0032, 0.032, 0.31]}, "conductivity_over_relaxation_time_by_axis_1e18_per_ohm_m_s": {"best conducting": {"300 K": [0.0018, 0.018, 0.17, 1.5], "600 K": [0.00074, 0.0074, 0.073, 0.67], "900 K": [0.00042, 0.0042, 0.042, 0.39]}, "second": {"300 K": [0.00077, 0.0077, 0.076, 0.68], "600 K": [0.0004, 0.004, 0.039, 0.37], "900 K": [0.00028, 0.0028, 0.028, 0.27]}, "third": {"300 K": [0.00048, 0.0048, 0.048, 0.45], "600 K": [0.00036, 0.0035, 0.035, 0.35], "900 K": [0.00027, 0.0027, 0.027, 0.26]}}, "fermi_level_above_the_conduction_band_bottom_eV": {"300 K": [-0.2, -0.14, -0.08, -0.02], "600 K": [-0.45, -0.33, -0.21, -0.09], "900 K": [-0.71, -0.54, -0.36, -0.17]}, "conductivity_mass_in_electron_masses": {"300 K": [28, 28, 28, 32], "600 K": [57, 57, 57, 61], "900 K": [87, 87, 88, 91]}, "seebeck_mass_in_electron_masses": {"300 K": [10, 10, 10, 9.1], "600 K": [8.1, 8.1, 8.1, 7.8], "900 K": [7.1, 7.1, 7.1, 6.9]}, "highest_power_factor_over_relaxation_time_1e10_W_per_m_K2_s": {"300 K": 3.4, "600 K": 3.1, "900 K": 2.6}, "doping_at_that_power_factor_per_cm3": {"300 K": 9e+20, "600 K": 1e+21, "900 K": 1e+21}, "seebeck_coefficient_at_that_power_factor_microvolt_per_K": {"300 K": -201, "600 K": -258, "900 K": -293}, "gap_of_these_bands_eV": 7.64}, "ground_state": {"method": "r²SCAN+rVV10", "program": "dft", "energy_above_hull_meV_per_atom": 6, "magnetic_order": "none"}, "notes_on_the_results": {"notes": ["The electrons are so heavy that they may hop rather than move in bands, which the calculation assumes.", "The bands are r²SCAN's, corrected by a fit to HSE06's own levels at 44 k-points. Near the edges the fit misses a point that is left out of it by about 2 meV, on average.", "The bands have a gap of 7.64 eV, against a gap of 6.16 eV in r²SCAN with spin–orbit coupling.", "Within 0.3 eV of their bottom, the conduction bands have minima at the zone-boundary point k = (0.5, 0.5, −0.5) (one valley, in one spin–orbit branch), at the zone-boundary point k = (0.5, 0.5, −0.5) (one valley, in one spin–orbit branch), at the zone-boundary point k = (0, 1, 0) (one valley, 0.07 eV higher), at the zone-boundary point k = (0, 1, 0) (one valley, 0.12 eV higher) and further off at other points. Here k is in the reciprocal axes of the conventional cell. Valleys with a barrier of under 15 meV between them count as one. Where the coupling parts the spins, a valley that is named for a point may lie beside it. Where two bands cross, the interpolation can make the crossing look like a valley.", "The sums count the calculated bands' states within 1.2 eV of the band edges, with BoltzTraP2's limit on the Fermi function's argument (fd._FD_XMAX) set to 60. For the second set, our script finds the mean squared velocity at each energy in bins of 0.005 meV, on up to eight randomly shifted k-meshes.", "BoltzTraP2 interpolated the bands from 388 k-points that symmetry leaves distinct, and misses further points near the edges by about 1 meV. The crystal's lattice planes lie up to 9.6 Å apart, so each k-point near a band edge was put on a line of 12 across the zone, at right angles to those planes. As a check, the sums were repeated with lines of half as many, and with a Fourier series that is smoother from one line to the next, each time with other random shifts. That changes the given tables of Seebeck coefficients and conductivities by 1% or less, with a coefficient's size taken as at least 86 μV/K and at most 500.", "The highest power factor is sought among the dopings of 10¹⁷ to 10²¹ per cm³ that give the coefficient the carriers' own sign, and leave the Fermi level within 0.5 eV of the gap. At 600 and 900 K it is still rising at one of those limits.", "The remaining notes are on the crystal's structure and ground state.", "The crystal's relaxation began in space group P1 with 15 atoms in the primitive cell, and ended within 0.03 Å of the higher symmetry of space group C2."]}, "run_times": {"this_property": ["r²SCAN single point (15 atoms, 60 k-points): 12 s on 4 vCPUs (AMD EPYC).", "r²SCAN single point (15 atoms, 192 k-points): 12 s on 16 vCPUs (AMD EPYC).", "r²SCAN single point with band energies, 2 runs (15 atoms, 60 k-points): 11 s (bands at 112 k-points) and 14 s (bands at 133 k-points) on 16 vCPUs (AMD EPYC).", "r²SCAN+SOC single point with band energies, 4 runs (15 atoms, 60 k-points): from 21 s (bands at 12 k-points) to 37 s (bands at 98 k-points) on 16 vCPUs (AMD EPYC), summing to 1.9 min.", "Gaussian-process model of a hybrid's correction to the bands, 3 runs: 2 s each on 4 vCPUs (Intel Xeon), summing to 6 s.", "HSE06+SOC single point with band energies, 2 runs (15 atoms, 24 k-points, light settings): 2.1 min (bands at 12 k-points) and 2.7 min (bands at 18 k-points) on 16 vCPUs (AMD EPYC).", "r²SCAN+SOC single point with band energies, 3 runs (15 atoms, 60 k-points): from 71 s (bands at 98 k-points) to 79 s (bands at 99 k-points) on 16 vCPUs (Intel Xeon), summing to 3.7 min.", "BoltzTraP2, band interpolation and Boltzmann transport, 3 runs (15 atoms, 54 bands): from 1.7 min (196 irreducible k-points) to 2.0 min (388 irreducible k-points) on 4 vCPUs (AMD EPYC), summing to 5.4 min.", "BoltzTraP2, band interpolation and search for valleys (15 atoms, 54 bands, 98 irreducible k-points): 4 s on 4 vCPUs (AMD EPYC).", "Together these used 3.3 vCPU-hours."]}}